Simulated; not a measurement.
{"formula": "KCu2TeCl8", "space_group": "P-1", "property": "relaxed structure and formation energy", "method": {"name": "r²SCAN+U+rVV10 (U = 3 eV on Cu)", "program": "dft", "known_error": "On oxides, oxysalts and halides of mono- and divalent Cu in our tests, each left out of the fit of its elements' energies, it missed measured formation enthalpies by 0.02 eV per atom on average. Its competing phases and elements may have used any of our builds. Put on one zero, their energies agreed within 0.13 meV per atom in nine of ten, but about one magnetic run in fifty ended in another state."}, "notes": ["The values with spin–orbit coupling rest on a further run, with no atom moved and the spins started along c. All the others leave it out.", "The hull is built from a list of measured and predicted phases of these elements, in the same method. Most of those were relaxed by a learned potential and then loosely by DFT, which in a few left the potential's cell as it was.", "The energies of the metals with a U, and of O₂, F₂ and Cl₂, each have a shift that is fitted to measured formation enthalpies.", "A label such as Cl1 counts that element's sites, in the structure's order.", "The formation energy is relative to bcc K, Cu's fitted energy, trigonal Te and Cl₂'s fitted energy.", "Our list of phases has no other structure of this formula, so none was compared.", "Its gap is called direct or indirect in the zone of the magnetic cell, which is twice as large as the crystal's primitive cell and folds its bands.", "In our tests on five chlorides and bromides, the gap in r²SCAN with a U was up to 1.5 eV too narrow.", "r²SCAN+U+rVV10 can choose the wrong magnetic order, or give one to a crystal that really has none."], "caution": "Some of these results are doubtful; see the notes after them.", "structure": {"cell": {"a": 6.122, "b": 6.523, "c": 8.479, "alpha": 71.06, "beta": 80.27, "gamma": 82.25}, "sites": [["K", "1a", 0, 0, 0], ["Cu", "2i", 0.476, 0.5246, 0.821], ["Te", "1g", 0, 0.5, 0.5], ["Cl", "2i", 0.0905, 0.5079, 0.7868], ["Cl", "2i", 0.1519, 0.8607, 0.3492], ["Cl", "2i", 0.3818, 0.2969, 0.4443], ["Cl", "2i", 0.4925, 0.771, 0.9582]], "relaxed_in": "r²SCAN+U+rVV10 (U = 3 eV on Cu)", "before_relaxation": {"source": "a calculated one from the Alexandria database", "space_group": "P-1", "cell": {"a": 6.382, "b": 6.994, "c": 8.819, "alpha": 69.04, "beta": 82.02, "gamma": 82.78}, "sites": [["K", "1a", 0, 0, 0], ["Cu", "2i", 0.4909, 0.5238, 0.8231], ["Te", "1g", 0, 0.5, 0.5], ["Cl", "2i", 0.1341, 0.475, 0.7743], ["Cl", "2i", 0.1487, 0.8431, 0.3527], ["Cl", "2i", 0.3572, 0.3086, 0.4277], ["Cl", "2i", 0.4702, 0.7587, 0.9563]]}}, "values": {"formation_energy_eV_per_atom": -0.946, "energy_above_hull_meV_per_atom": 50, "band_gap_eV": 0.34, "gap_is_direct": false, "least_direct_gap_eV": 0.36, "density_g_per_cm3": 3.05, "volume_Å3_per_atom": 26.21, "magnetic_order": "antiferromagnetic", "kind_of_order_is_decided_in_this_method": true, "net_moment_μB_per_formula_unit": 0.0, "formation_energy_with_spin_orbit_eV_per_atom": -0.942, "band_gap_with_spin_orbit_eV": 0.33, "dimensions_of_bonding": 3, "is_polar": false, "nearest_neighbours_Å": {"Cu–Cl": 2.22, "Te–Cl": 2.5, "K–Cl": 3.07}, "neighbours": {"K": "8 Cl (6 at 3.07 to 3.29 and 2 at 3.74 Å) [2 more Cl at 4.10 Å]", "Cu": "4 Cl at 2.22 to 2.45 Å [CuCl₄, with angles of 96 to 146°]", "Te": "6 Cl (2 at 2.50, 2 at 2.58 and 2 at 2.60 Å) [TeCl₆ octahedron]", "Cl1": "1 Cu at 2.45 Å, 1 Te at 2.60 Å (Cu–Cl–Te 119°) and 1 K at 3.29 Å", "Cl2": "1 Te at 2.50 Å and 1 K at 3.07 Å", "Cl3": "1 Cu at 2.26 Å and 1 Te at 2.58 Å (Cu–Cl–Te 106°)", "Cl4": "2 Cu at 2.22 and 2.29 Å (84° apart) and 2 K at 3.20 and 3.74 Å"}, "shortest_distances_of_other_pairs_Å": {"Cu–Cu": 3.01}, "lowest_mixture_of_other_formulas": [{"formula": "CuCl2", "space_group": "C2/m", "share_of_atoms": 0.472, "formation_energy_eV_per_atom": -0.754, "structure_is_from": "the Materials Project"}, {"formula": "K2TeCl6", "space_group": "P2_1/c", "share_of_atoms": 0.375, "formation_energy_eV_per_atom": -1.448, "structure_is_by_analogy": true}, {"formula": "TeCl4", "space_group": "C2/c", "share_of_atoms": 0.116, "formation_energy_eV_per_atom": -0.713, "structure_is_from": "the Materials Project"}, {"formula": "CuTe2Cl", "space_group": "P2_1/c", "share_of_atoms": 0.037, "formation_energy_eV_per_atom": -0.41, "structure_is_from": "the Materials Project"}], "energy_above_that_mixture_meV_per_atom": 50}, "notes_on_the_results": {"notes": ["DFT reaches this structure both by itself and after a learned potential has taken the relaxation's first steps. No distortion of lower symmetry was looked for, except any that an order of spins or orbitals brings, so the crystal may be unstable against one.", "Through its 4 Cl, Cu shares an edge with 1 Cu, and corners with 2 Te. Through its 6 Cl, Te shares corners with 4 Cu. That count leaves out K.", "Occupations of the d shells' natural orbitals, out of 1 for each spin, with U = 3 eV on Cu: Cu, majority 1.00 × 3, 0.99 × 2 and minority 1.00 × 2, 0.99 × 2, 0.70.", "The electrons with a U may settle in several states, and this is the lowest that a search found in this cell.", "Spin–orbit coupling changes the gap by at most a third, and on average narrows the direct gaps by under a third of the least one, so the bands are taken not to be inverted by it."]}, "run_times": {"relaxation_and_ground_state": ["The learned potential PET-MAD, first guess at the structure, which DFT may not use (12 atoms): 18 s on 4 vCPUs (Intel Xeon).", "r²SCAN+U+rVV10 single point, 41 runs: from 7 s (12 atoms, 32 k-points, spin-polarised) to 44 s (12 atoms, 144 k-points, spin-polarised) on 16 vCPUs (Intel Xeon), summing to 15 min.", "r²SCAN+U+rVV10 search for the lowest filling of the orbitals, 2 runs (12 atoms, 12 k-points, spin-polarised, light settings): 51 to 95 s each on 4 vCPUs (Intel Xeon).", "r²SCAN+U+rVV10 search for the lowest filling of the orbitals (24 atoms, 6 k-points, spin-polarised, light settings): 21 s on 16 vCPUs (Intel Xeon).", "r²SCAN+U+rVV10 relaxation, 3 runs (12 atoms, spin-polarised): from 11 s (32 k-points, 2 steps) to 44 s (60 k-points, 6 steps) on 16 vCPUs (Intel Xeon), summing to 96 s.", "r²SCAN+U+rVV10 single point with band energies, 3 runs (24 atoms, spin-polarised): from 20 s (24 k-points, bands at 12 k-points) to 76 s (72 k-points, bands at 102 k-points) on 16 vCPUs (Intel Xeon), summing to 2.8 min.", "r²SCAN+U+rVV10+SOC single point with band energies, 2 runs (24 atoms, 24 k-points): 71 s (with a search for the band edges over many further k-points) and 2.0 min (bands at 12 k-points) on 16 vCPUs (Intel Xeon).", "Together these used 6.2 vCPU-hours."]}}